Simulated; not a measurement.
{"formula": "BeSiN2", "space_group": "I-42d", "property": "point defect", "of": {"defect": "N on Si's site"}, "method": {"name": "r²SCAN supercell at one k-point, searched from several starting structures in PBEsol, corrected for its size, and set against HSE06's band edges", "program": "VASP 6.6.1, with our DFT code for the band edges and the permittivity, and pydefect 0.10.1 for the correction"}, "notes": ["Charges from +1 to −1 were calculated, in a supercell of 96 atoms whose images lie 9.5 Å apart. There, at one mean-value k-point, away from Γ, VASP relaxed ten defect structures with PBEsol, and then, with r²SCAN, the best at each charge that the defect held. A relaxation stops, often at its first step in the second functional, once it is predicted to gain under 4 meV more in the first or 8 meV in the second, and that gain is counted. One that runs out of steps may have up to 50 meV left. The size correction (after Kumagai and Oba) uses a static permittivity of 8.2 to 8.4 by axis.", "Aligned by the mean electrostatic potential, HSE06's valence-band top lies 0.69 eV below r²SCAN's, and its conduction-band bottom 0.03 eV below r²SCAN's, whose gap is 4.21 eV with the supercell's settings. Unless it is said below, a deep level stays put while those edges move, so its depth changes by that edge's shift.", "N₂ is taken as no richer than at 1000 K and 1 bar, and all else is at 0 K.", "The remaining notes are on the crystal's structure and ground state.", "The gap in r²SCAN is typically 20 to 30% too narrow, by our tests."], "caution": "Some of these results are doubtful; see the notes after them.", "values": {"host_band_gap_eV": 4.87, "stable_charges": null, "transition_levels": [{"charges": "+1/0", "above_valence_band_eV": 2.91, "below_conduction_band_eV": 1.96}, {"charges": "0/-1", "above_valence_band_eV": 3.77, "below_conduction_band_eV": 1.09}], "formation_energy_with_fermi_level_at_valence_band_top_eV": {"+1": 5.36, "0": 8.27, "-1": 12.04}, "formation_energy_with_fermi_level_in_mid_gap_eV": 7.79, "growth_for_these_energies": {"favours_the_defect": "most", "chemical_potentials_from_elements_at_0_K_eV": {"N": -1.03, "Si": -2.18}, "in_equilibrium_with": ["N₂ gas at 1000 K and 1 bar", "solid Be₃N₂ from the Materials Project"]}, "opposite_growth": {"chemical_potentials_from_elements_at_0_K_eV": {"N": -2.67, "Si": 0.0}, "in_equilibrium_with": ["elemental Si", "solid Be₃N₂ from the Materials Project"], "adds_to_formation_energy_eV": 3.82}, "unpaired_electrons": {"+1": 0, "0": 1, "-1": 0}, "capture_of_a_carrier": {"charge_before": 0, "captures": "hole", "zero_phonon_line_eV": 2.91, "relaxation_energy_eV": 1.08, "mean_phonon_energy_meV": 62, "huang_rhys_factor": 17.6, "classical_barrier_to_nonradiative_capture_eV": 0.78, "emission_peak_if_radiative_eV": 1.83, "emission_width_at_300_K_eV": 0.67}}, "structure": {"cell": {"a": 4.051, "c": 8.116}, "sites": [["Be", "4a", 0, 0, 0], ["Si", "4b", 0, 0, 0.5], ["N", "8d", 0.2558, 0.25, 0.125]], "relaxed_in": "r²SCAN", "starting_structure": "a calculated one from the Alexandria database"}, "ground_state": {"method": "r²SCAN", "program": "our DFT code", "energy_above_hull_meV_per_atom": 0, "magnetic_order": "none"}, "notes_on_the_results": {"notes": ["At a charge of +1, it has 4 N at 1.54 Å, where Si had 4 N at 1.74 Å. At a charge of 0, with one unpaired electron and 83% of the atoms' spin on two N, it has 3 N at 1.49 Å, where Si had 4 N at 1.74 Å (of which 1 N is now 2.22 Å away), and lies 0.3 Å off the site. At a charge of −1, it has 3 N at 1.52 Å, where Si had 4 N at 1.74 Å (of which 1 N is now 2.75 Å away), and lies 0.8 Å off the site.", "At a charge of 0 the defect can capture a hole from the valence-band top, which frees 2.91 eV. The atoms then move, by 2.3 amu^½ Å in mass-weighted distance, and give 1.08 eV to phonons, so the emission peaks at 1.83 eV. Of that relaxation, 0.21 eV is the correction for the cell's size, mostly for the ions' polarisation beyond it. The motion and its forces are only those within the cell. By the forces that set off that motion, the phonons' mean energy is 62 meV, and so the Huang–Rhys factor is 18. That makes the band 0.61 eV wide at half its height in the cold, and 0.67 eV at 300 K. The two states' parabolas cross 0.78 eV up, which is the classical barrier to capture without light. Any error in HSE06's gap passes into these energies. Stiff modes rule the phonons' mean energy, so the Huang–Rhys factor is a lower bound. In our tests in GaN, this method's emission peaks were 0.15 to 0.9 eV too low.", "A separate search, for the crystal's doping limits, found this defect lower, with a formation energy at the valence-band top of 4.92 eV at a charge of +2 and 16.76 eV at −2. So which charges are stable isn't settled, nor is any level or energy that this undercuts.", "These numbers aren't settled, and are only for information. The charges that came out stable are +1, 0 and −1.", "Only the nearest neighbours are listed, so longer bonds may be left out. HSE06 often makes so wide a gap too narrow, by a few tenths of an eV or, in the widest, by over 2 eV, so levels may lie further from one edge or both than is given, and one just inside the true gap may be missed. The edges' error also passes into the formation energies of charged states, and of those with a shallow or localised carrier.", "Another form of this crystal is 2 meV per atom lower, so this one may be unstable to a distortion that this supercell can't hold."], "on_the_method": {"known_error": "This sort of defect wasn't checked systematically, but donors' levels deeper than 0.1 eV were 0.4 eV from measured ones on average, and anion vacancies' 0.6 eV; formation energies were 0.5 eV off for Schottky and Frenkel pairs, nearly all in halides, and a like calculation of neutral oxygen vacancies was 0.8 eV off."}}, "run_times": {"this_property": ["Our DFT code, r²SCAN single point (8 atoms, 128 k-points): 5 s on 4 vCPUs (Intel Xeon).", "Our DFT code, HSE06 single point with band energies (8 atoms, 75 k-points, bands at 1 k-point): 8 s on 16 vCPUs (Intel Xeon).", "Our DFT code, r²SCAN single point with band energies (8 atoms, 245 k-points, bands at 4 k-points): 5 s on 4 vCPUs (Intel Xeon).", "Our DFT code, r²SCAN DFPT Γ-point phonons, permittivity and Born charges with their ground state (8 atoms, 128 k-points, further k-points of its own for the field's response): 17 s on 4 vCPUs (AMD EPYC).", "pydefect, finite-size charge corrections, 11 runs: 2 to 3 s each on 4 vCPUs, summing to 24 s.", "Its runs, timed or not, include those on the perfect crystal, and any on an element, but not those behind its hull of competing phases."]}}